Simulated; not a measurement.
{"formula": "In3Te", "space_group": "Imm2", "property": "Bader charges", "method": {"name": "r²SCAN+rVV10, with Bader's analysis of the density", "program": "our DFT code", "known_error": "In our tests on over 100 crystals, our DFT code's and VASP's mean charges of an element differed by 0.01 e in the median, and by about 0.3 e at most, in perchlorates, where our DFT code's match a calculation with all the electrons."}, "notes": ["Sites are numbered by element in the order of the structure's list, and are given only where an element's atoms differ by 0.05 e or more.", "A Bader charge is not an oxidation state: in a salt it's usually smaller, and in an alloy it also counts how the atoms share the space.", "Our own script averages the atoms' charges, and gives any maximum of the density on a bond between two like atoms of a non-metal or metalloid to those atoms.", "Electrons between the atoms, as in an electride, count as an atom's unless the density has a maximum there.", "The values leave out spin–orbit coupling."], "values": {"mean_charges_e": {"In": 0.24, "Te": -0.73}, "charges_of_unlike_sites_e": {"In1": 0.42, "In2": 0.15}, "mean_basin_volumes_Å3": {"In": 26.6, "Te": 35.5}}, "structure": {"cell": {"a": 4.287, "b": 11.426, "c": 4.712}, "sites": [["In", "2a", 0, 0, 0], ["In", "4d", 0, 0.2481, 0.2646], ["Te", "2b", 0, 0.5, 0.0423]], "relaxed_in": "r²SCAN+rVV10", "starting_structure": "a calculated one from the Alexandria database"}, "ground_state": {"method": "r²SCAN+rVV10", "program": "our DFT code", "energy_above_hull_meV_per_atom": 73, "magnetic_order": "none"}, "run_times": {"this_property": ["Our DFT code, r²SCAN+rVV10 single point with Bader charges (4 atoms, 1,920 k-points): 15 s on 16 vCPUs (AMD EPYC)."]}}